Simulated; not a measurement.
{"formula": "BiMgIrO6", "space_group": "P-31c", "property": "magnetic ordering temperature, exchange couplings and magnons", "method": {"name": "r²SCAN fit to collinear orders' energies, with a classical Monte Carlo", "program": "The DFT code and UppASD 6.0.2", "known_error": "On insulators in our tests, it came within a quarter of the measured ordering temperature for 8 of 17, and was mostly too high."}, "notes": ["The couplings are from the energies of collinear orders, with the relaxed crystal held. 11 runs were made, in cells of up to 36 atoms. The k-meshes have 48 to 144 points.", "The magnons are from linear spin-wave theory without anisotropy.", "The Curie–Weiss temperature is much rougher than an ordering temperature, and can have the wrong sign where couplings compete.", "A coupling's neighbours are the number of such pairs that an atom of its first site has, on average.", "With the same couplings, quantum spins S would have mean-field and Curie–Weiss temperatures (S + 1)/S times as large as these classical ones.", "The values leave out spin–orbit coupling.", "The remaining notes are on the crystal's structure and ground state.", "The ground state's two gaps alone don't show whether spin–orbit coupling has inverted the bands.", "With spin–orbit coupling a gap in r²SCAN is usually too narrow, unless the bands are inverted, so it needn't be nearer the real one than the gap without.", "The magnetic orders were compared without spin–orbit coupling, which is strong on Ir, and can change which is lowest.", "r²SCAN can choose the wrong magnetic order, or give one to a crystal that really has none."], "caution": "The crystal's structure or ground state is in some doubt; see the notes after the results.", "values": {"neel_temperature_K": 503, "mean_field_temperature_K": 724, "curie_weiss_temperature_K": 581, "model_keeps_the_order": true, "magnon_bandwidth_meV": 273, "fastest_magnon_speed_km_per_s": 33, "slowest_magnon_speed_km_per_s": 11, "mean_spins_with_what_they_induce_μB": {"Ir": 2.0}, "chief_couplings": [{"pair": "Ir–Ir", "distance_Å": 5.32, "neighbours": 6, "spins": "opposed", "J_meV": -2.8}, {"pair": "Ir–Ir", "distance_Å": 5.36, "neighbours": 6, "spins": "parallel", "J_meV": 28.3}, {"pair": "Ir–Ir", "distance_Å": 7.56, "neighbours": 6, "spins": "opposed", "J_meV": -0.27}, {"pair": "Ir–Ir", "distance_Å": 8.66, "neighbours": 2, "spins": "parallel", "J_meV": -0.39}]}, "structure": {"cell": {"a": 5.364, "c": 8.656}, "sites": [["Bi", "2c", "1/3", "2/3", 0.25], ["Mg", "2b", 0, 0, 0], ["Ir", "2d", "2/3", "1/3", 0.25], ["O", "12i", 0.0348, 0.3609, 0.6282]], "relaxed_in": "r²SCAN", "starting_structure": "a calculated one from the Alexandria database"}, "ground_state": {"method": "r²SCAN", "program": "dft", "energy_above_hull_meV_per_atom": 67, "magnetic_order": "antiferromagnetic"}, "notes_on_the_results": {"notes": ["They are fitted to E = −Σ J e·e over pairs of unit vectors, so a positive J favours parallel spins. There are 4 couplings, out to 8.7 Å, which take in those of longer bonds. The fit misses the energies by 0.25 meV per spin, where those energies span 120 meV per spin.", "All of one atom's couplings add up to: Ir +187 meV. In such a sum each counts as positive where it favours this order. In the model, parallel spins lie 18 meV per spin above this order, with the structure held.", "In the model this order is stable against every small turn, so no spiral, canting or other order lies lower.", "The remaining notes are on the crystal's structure and ground state.", "Without a U, the gap in r²SCAN of a compound with moments on an open d shell can be several times too narrow."]}, "run_times": {"this_property": ["r²SCAN single point, 2 runs (18 atoms, 144 k-points, spin-polarised): 23 to 34 s each on 4 vCPUs (AMD EPYC).", "r²SCAN single point, 12 runs (36 atoms, spin-polarised): from 13 s (75 k-points) to 38 s (54 k-points) on 16 vCPUs (AMD EPYC), summing to 3.8 min.", "UppASD, classical Heisenberg Monte Carlo temperature scan with the model's ground state and spin waves (2 spins and 20 couplings per cell, supercells of some thousands of spins): 33 s on 16 vCPUs (AMD EPYC).", "Together these used 74 vCPU-minutes."]}}